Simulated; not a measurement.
{"series": "O in place of the X (X is the site's own atom), at the dangling bond that H167 leaves in a stack of Al₂O₃ on Al₀.₂₅Ga₀.₇₅N(0001), and in stacks of the same bonding, by the channel's share of Al", "what_changes": "the channel's share of Al", "about": "These values are gathered from the members' own records, and the series may have further members that aren't given here. A pair of members is compared in the methods that have both. The methods disagree on it if two put it in opposite orders, each by more than any stated margin, and it's otherwise too close to tell if one is within that margin. Signs are counted likewise. A percentage is null where the mean size is within the margin. Agreement between methods doesn't show that they're right.", "quantities": [{"quantity": "the energy that passivation takes up, in eV, with atoms exchanged with their elements and the Fermi level at mid-gap in the material that each member names", "methods_and_checks": [{"for": ["0%: a dangling bond on N, backed by three Ga, with GaN"], "about": "Plane-wave PAW DFT, with waves that fade out about a cutoff of 510 eV and end at 561, the one k-point (¼, ¼, ¼) and 0.01 eV of Gaussian smearing. The meta-GGA r²SCAN and the screened hybrid HSE06 each relaxed all the atoms, at a fixed lattice. The learned potential PET-MAD proposed the forms. Each defect is in its lowest held charge, and a group such as OH is whole unless a note says otherwise. A layer's band edges are calculated apart, in the same functional on a k-mesh, and lined up by the potential at its inner atoms. They are the bulk material's, and lack a thin layer's confinement, though a monolayer's are those of the lone sheet. A crystal's have r²SCAN's shift from spin–orbit coupling, which nothing else has, and a glass's lie in the tails of its bands. Against 10 measured activation energies of H₂'s reaction with dangling bonds and of the H's loss, with zero-point terms, HSE06 was 0.35 eV off on average (16% of their size). That missed our marks, but beat predicting no change between like cases. The others' mean misses were: HISS 0.36 eV (17%), r²SCAN 0.39 eV (18%). At the Si and Ge of a channel, its barriers counted from H₂ in the gas were on average 0.33 eV too low (21%), and its energies to free an H atom 0.48 eV too high (18%). Some of the measured barriers count from H₂ dissolved in the oxide, which could move that first error by 0.1 eV (6%) either way. Those are all in Si, SiGe, SiC or SiO₂, and no other material's, passivant's or step's energy was checked. r²SCAN's anharmonic X–H stretches were on average 2.6% from 12 measured ones, some of them on free surfaces. That failed our check, as it did no better between like cases than predicting no change. Against 10 measured levels of dangling bonds at Si and SiC under SiO₂, HSE06 was 0.58 eV off on average (28% of the gap). That failed our check, as it did no better between like cases than predicting no change. On Si its +1/0 levels were on average 0.31 eV too low (28%), and its 0/−1 levels 0.13 eV too high (12%). On SiC those of a C adatom over a second-layer C, which may not be the measured centre, were 2.01 eV too high (62%). On the hollow site, which was tried afterwards, its +1/0 level was 0.43 eV too low (13%), and its 0/−1 level 0.92 eV too high (28%). Against 46 measured levels of main-group defects in bulk crystals, placed in the middle of such stacks' channels, HSE06 gave a value for 43, and was 0.13 eV off on average (7% of the gap). That missed our marks, but beat predicting no change between like cases. Against 24 measured levels of transition metals placed likewise, HSE06 was 0.18 eV off on average (13% of the gap). That passed our check. Against 9 measured levels in insulators, which are less surely assigned, HSE06 gave a value for 7, and was 0.54 eV off on average (8% of the insulator's calculated gap), mostly too low. That missed our marks, but beat predicting no change between like cases. Against 36 measured valence offsets at insulators, HSE06 was 0.73 eV off on average (36% of their size), mostly too low. That missed our marks, but beat predicting no change between like cases. HSE06's isotropic hyperfine couplings were a median of 22% from 9 measured ones. That missed our marks, but beat predicting no change between like cases. For Al₂O₃ on GaN(0001), the HSE06 barrier for holes from GaN into amorphous Al₂O₃, at its (0001) face, is 0.65 eV (60%) under the median of 5 laboratories' measurements, which span 1.4 eV. For Al₂O₃ on GaN(0001), the HSE06 barrier for holes from GaN into amorphous Al₂O₃, at its (000-1) face, is 0.56 eV (28%) under one laboratory's measurement. For Al₂O₃ on GaN(0001), the HSE06 barrier for electrons from GaN into amorphous Al₂O₃, at its (0001) face, is 0.40 eV (18%) under one laboratory's measurement. On Al₂O₃ on GaN(0001): The disorder of so small a cell leaves a built-in field of about 0.9 V/nm in the film, in HSE06, which shifts its levels with depth. The Al₂O₃ has partly ordered, following the crystal, with its O in five planes, so it is no true glass, though its band edges are taken as the glass's."}, {"for": ["25%: a dangling bond on N, backed by two Ga and one Al, with Al₀.₂₅Ga₀.₇₅N"], "about": "Plane-wave PAW DFT, with waves that fade out about a cutoff of 510 eV and end at 561, the one k-point (¼, ¼, ¼) and 0.01 eV of Gaussian smearing. The meta-GGA r²SCAN and the screened hybrid HSE06 each relaxed all the atoms, at a fixed lattice. The learned potential PET-MAD proposed the forms. Each defect is in its lowest held charge, and a group such as OH is whole unless a note says otherwise. A layer's band edges are calculated apart, in the same functional on a k-mesh, and lined up by the potential at its inner atoms. They are the bulk material's, and lack a thin layer's confinement, though a monolayer's are those of the lone sheet. A crystal's have r²SCAN's shift from spin–orbit coupling, which nothing else has, and a glass's lie in the tails of its bands. Against 10 measured activation energies of H₂'s reaction with dangling bonds and of the H's loss, with zero-point terms, HSE06 was 0.35 eV off on average (16% of their size). That missed our marks, but beat predicting no change between like cases. The others' mean misses were: HISS 0.36 eV (17%), r²SCAN 0.39 eV (18%). At the Si and Ge of a channel, its barriers counted from H₂ in the gas were on average 0.33 eV too low (21%), and its energies to free an H atom 0.48 eV too high (18%). Some of the measured barriers count from H₂ dissolved in the oxide, which could move that first error by 0.1 eV (6%) either way. Those are all in Si, SiGe, SiC or SiO₂, and no other material's, passivant's or step's energy was checked. r²SCAN's anharmonic X–H stretches were on average 2.6% from 12 measured ones, some of them on free surfaces. That failed our check, as it did no better between like cases than predicting no change. Against 10 measured levels of dangling bonds at Si and SiC under SiO₂, HSE06 was 0.58 eV off on average (28% of the gap). That failed our check, as it did no better between like cases than predicting no change. On Si its +1/0 levels were on average 0.31 eV too low (28%), and its 0/−1 levels 0.13 eV too high (12%). On SiC those of a C adatom over a second-layer C, which may not be the measured centre, were 2.01 eV too high (62%). On the hollow site, which was tried afterwards, its +1/0 level was 0.43 eV too low (13%), and its 0/−1 level 0.92 eV too high (28%). Against 46 measured levels of main-group defects in bulk crystals, placed in the middle of such stacks' channels, HSE06 gave a value for 43, and was 0.13 eV off on average (7% of the gap). That missed our marks, but beat predicting no change between like cases. Against 24 measured levels of transition metals placed likewise, HSE06 was 0.18 eV off on average (13% of the gap). That passed our check. Against 9 measured levels in insulators, which are less surely assigned, HSE06 gave a value for 7, and was 0.54 eV off on average (8% of the insulator's calculated gap), mostly too low. That missed our marks, but beat predicting no change between like cases. Against 36 measured valence offsets at insulators, HSE06 was 0.73 eV off on average (36% of their size), mostly too low. That missed our marks, but beat predicting no change between like cases. HSE06's isotropic hyperfine couplings were a median of 22% from 9 measured ones. That missed our marks, but beat predicting no change between like cases. For Al₂O₃ on Al₀.₂₅Ga₀.₇₅N(0001), the HSE06 barrier for holes from Al₀.₂₅Ga₀.₇₅N into amorphous Al₂O₃, at its (0001) face, is 0.77 eV (77%) under the median of 2 laboratories' measurements. For Al₂O₃ on Al₀.₂₅Ga₀.₇₅N(0001), the HSE06 barrier for electrons from Al₀.₂₅Ga₀.₇₅N into amorphous Al₂O₃, at its (0001) face, is 0.64 eV (30%) under one laboratory's measurement. On Al₂O₃ on Al₀.₂₅Ga₀.₇₅N(0001): The disorder of so small a cell leaves a built-in field of about 0.6 V/nm in the film, in HSE06, which shifts its levels with depth. The Al₂O₃ has partly ordered, following the crystal, with its O in five planes, so it is no true glass, though its band edges are taken as the glass's."}], "members": [{"member": "0%: a dangling bond on N, backed by three Ga, with GaN", "note": "At mid-gap HSE06 has the charge −1 when bare, and 0 with the passivant.", "HSE06": -4.19, "HISS": -4.25, "r²SCAN": -4.01}, {"member": "25%: a dangling bond on N, backed by two Ga and one Al, with Al₀.₂₅Ga₀.₇₅N", "note": "At mid-gap HSE06 has the charge −1 when bare, and 0 with the passivant.", "HSE06": -4.3, "HISS": -4.38, "r²SCAN": -4.12}], "agreement": {"margin": 0.05, "all methods": {"on_each_member's_sign": {"agree": 2, "disagree": 0}, "on_each_pair's_order": {"agree": 1, "disagree": 0}}, "HISS against HSE06": {"on_each_member's_sign": {"agree": 2, "disagree": 0}, "on_each_pair's_order": {"agree": 1, "disagree": 0}, "mean_difference": -0.07, "mean_absolute_difference_as_percent_of_the_mean_size": 1.6, "mean_absolute_difference_in_changes_between_members_as_percent_of_their_mean_size": 18.2}, "r²SCAN against HSE06": {"on_each_member's_sign": {"agree": 2, "disagree": 0}, "on_each_pair's_order": {"agree": 1, "disagree": 0}, "mean_difference": 0.18, "mean_absolute_difference_as_percent_of_the_mean_size": 4.2, "mean_absolute_difference_in_changes_between_members_as_percent_of_their_mean_size": 0.0}}}]}